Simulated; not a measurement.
{"formula": "Ba3RhZn3", "space_group": "C2/m", "property": "plasma frequency and Fermi velocity", "method": {"name": "r²SCAN", "program": "The DFT code and BoltzTraP2 26.3.1", "known_error": "In our tests on 28 metals, its plasma frequencies missed the measured ones by 13% in the median and were mostly too high, most of all in the magnets Fe and FeSn, at 1.7 and 2.6 times the measured."}, "notes": ["BoltzTraP2 interpolated the bands from 2998 irreducible k-points. The sums over the Fermi surface are at 300 K, without spin–orbit coupling. The plasma frequency is Drude's, unscreened. All electrons are taken to have one mean free path λ, which isn't calculated. Correlations that make electrons heavier are left out."], "values": {"plasma_frequency_eV": 2.27, "rms_fermi_velocity_1e5_m_per_s": 3.28, "resistivity_times_mean_free_path_1e-16_ohm_m2": 33.5, "lowest_plasma_frequency_eV": 1.8, "highest_plasma_frequency_eV": 2.72, "resistivity_times_mean_free_path_along_best_axis_1e-16_ohm_m2": 24.9, "resistivity_times_mean_free_path_along_worst_axis_1e-16_ohm_m2": 48.4}, "structure": {"cell": {"a": 12.192, "b": 4.404, "c": 16.493, "beta": 106.47}, "sites": [["Ba", "4i", 0.0234, 0, 0.3947], ["Ba", "4i", 0.1022, 0, 0.922], ["Ba", "4i", 0.2582, 0, 0.2499], ["Rh", "4i", 0.2819, 0, 0.6159], ["Zn", "4i", 0.3001, 0, 0.4632], ["Zn", "4i", 0.396, 0, 0.9123], ["Zn", "4i", 0.4407, 0, 0.7576]], "relaxed_in": "r²SCAN", "starting_structure": "a calculated one from the Alexandria database"}, "ground_state": {"method": "r²SCAN", "program": "dft", "energy_above_hull_meV_per_atom": 41, "magnetic_order": "none"}, "notes_on_the_results": {"notes": ["The plasma frequency is 2.72 eV along b, 2.21 at 6° from the normal to the ab plane and 1.80 at 6° from a, with a root mean square of 2.27. On their own k-mesh, these sums have 0.56 states per eV and atom at the Fermi level.", "The resistivity times λ is 24.9 × 10⁻¹⁶ Ω m² along b, 35.1 at 3° from the normal to the ab plane and 48.4 at 3° from a, with a harmonic mean of 33.5."]}, "run_times": {"this_property": ["r²SCAN single point with band energies, 10 runs (14 atoms, 120 k-points): from 18 s (bands at 62 k-points) to 1.7 min (bands at 1,499 k-points) on 16 vCPUs (AMD EPYC), summing to 9.6 min.", "BoltzTraP2, band interpolation and Boltzmann transport, 5 runs (14 atoms, 10 bands): from 3 s (62 irreducible k-points) to 69 s (2,998 irreducible k-points) on 4 vCPUs (AMD EPYC), summing to 89 s.", "Together these used 2.7 vCPU-hours."]}}